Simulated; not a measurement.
{"formula": "Co2RuGaC", "space_group": "P4/mmm", "property": "relaxed structure and formation energy", "method": {"name": "r²SCAN", "program": "dft", "known_error": "On magnetic metals in our tests, it missed measured formation enthalpies by 0.08 eV per atom and volumes by 2% on average. Its competing phases and elements may have used any of our builds. Put on one zero, their energies agreed within 0.13 meV per atom in nine of ten, but about one magnetic run in fifty ended in another state."}, "notes": ["A learned potential took the relaxation's first steps, and DFT finished it. No distortion of lower symmetry was looked for, except any that an order of spins or orbitals brings, so the crystal may be unstable against one.", "The hull is built from a list of measured and predicted phases of these elements, in the same method. Most of those were relaxed by a learned potential and then loosely by DFT, which in a few left the potential's cell as it was.", "In our tests the cohesive energies of 22 transition metals missed by 0.4 eV per atom on average, and a compound carries its elements' errors in proportion.", "The states at the Fermi level are averaged over about 0.1 eV.", "Our list of phases has no other structure of this formula, so none was compared.", "r²SCAN puts the magnetic metals Cr, Fe and Co too low in energy beside many of their compounds, so one that has been made can seem unstable, most of all where that element is among its competing phases. In our tests, the formation energies of CoSb, Co₂P, Zr₂Co, HfCo₂, FeGe, FeSi and Cr₃Si lay about 0.1 to 0.2 eV per atom above measured ones, but those of Pt's alloys with Cr or Fe (CrPt₃, FePt, FePt₃ and Fe₃Pt) lay about as far below.", "r²SCAN can give a metal moments that are too large, or that the real one lacks, and can choose the wrong order."], "structure": {"cell": {"a": 3.75, "c": 3.984}, "sites": [["Co", "2e", 0, 0.5, 0.5], ["Ru", "1a", 0, 0, 0], ["Ga", "1c", 0.5, 0.5, 0], ["C", "1b", 0, 0, 0.5]], "relaxed_in": "r²SCAN", "before_relaxation": {"source": "a calculated one from the Alexandria database", "space_group": "P4/mmm", "cell": {"a": 3.763, "c": 4.017}, "sites": [["Co", "2e", 0, 0.5, 0.5], ["Ru", "1a", 0, 0, 0], ["Ga", "1c", 0.5, 0.5, 0], ["C", "1b", 0, 0, 0.5]]}}, "values": {"formation_energy_eV_per_atom": 0.002, "energy_above_hull_meV_per_atom": 134, "cohesive_energy_eV_per_atom": 5.24, "band_gap_eV": 0.0, "states_at_fermi_level_per_eV_per_atom": 0.33, "unenhanced_sommerfeld_coefficient_mJ_per_K2_per_mol_of_atoms": 0.77, "density_g_per_cm3": 8.91, "volume_Å3_per_atom": 11.2, "magnetic_order": "antiferromagnetic", "kind_of_order_is_decided_in_this_method": true, "net_moment_μB_per_formula_unit": 0.0, "dimensions_of_bonding": 3, "is_polar": false, "nearest_neighbours_Å": {"Co–C": 1.87, "Ru–C": 1.99, "Ru–Ga": 2.65}, "neighbours": {"Co": "2 C at 1.87 Å (180° apart), 4 Co at 2.65 Å, 4 Ru at 2.74 Å and 4 Ga at 2.74 Å", "Ru": "2 C at 1.99 Å (180° apart), 4 Ga at 2.65 Å and 8 Co at 2.74 Å", "Ga": "4 Ru at 2.65 Å and 8 Co at 2.74 Å [cuboctahedron]", "C": "4 Co at 1.87 Å and 2 Ru at 1.99 Å [CCo₄Ru₂ octahedron]"}, "shortest_distances_of_other_pairs_Å": {"Ru–Ru": 3.75, "Ga–Ga": 3.75}, "lowest_mixture_of_other_formulas": [{"formula": "Co", "share_of_atoms": 0.4}, {"formula": "RuGa2", "space_group": "Fddd", "share_of_atoms": 0.3, "formation_energy_eV_per_atom": -0.439, "structure_is_from": "the Materials Project"}, {"formula": "C", "share_of_atoms": 0.2}, {"formula": "Ru", "share_of_atoms": 0.1}], "energy_above_that_mixture_meV_per_atom": 134}, "notes_on_the_results": {"notes": ["The formation energy is relative to ferromagnetic fcc Co (lower in r²SCAN than its usual form), hcp Ru, α-Ga and graphite."]}, "run_times": {"relaxation_and_ground_state": ["The learned potential PET-OMat, first guess at the structure, which DFT may not use (5 atoms): 9 s on 4 vCPUs (AMD EPYC).", "r²SCAN single point, 9 runs: from 6 s (5 atoms, 768 k-points, light settings) to 36 s (10 atoms, 784 k-points, spin-polarised) on 4 vCPUs (AMD EPYC), summing to 2.5 min.", "r²SCAN single point, 2 runs (20 atoms, 192 k-points, spin-polarised, light settings): 13 to 15 s each on 16 vCPUs (AMD EPYC).", "r²SCAN relaxation (5 atoms, 686 k-points, spin-polarised, 4 steps): 18 s on 4 vCPUs (AMD EPYC).", "r²SCAN relaxation, 2 runs (10 atoms, spin-polarised, 5 steps): 13 s (384 k-points) and 16 s (7×7×7 k-mesh) on 16 vCPUs (AMD EPYC).", "r²SCAN single point, 2 runs (spin-polarised, light settings): 24 s (10 atoms, 384 k-points) and 68 s (5 atoms, 768 k-points) on 4 vCPUs (AMD EPYC).", "r²SCAN single point with band energies (10 atoms, 784 k-points, bands at 205 k-points, spin-polarised): 20 s on 16 vCPUs (AMD EPYC).", "Together these used 38 vCPU-minutes."]}}